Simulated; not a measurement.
{"subject": "Diffusion of one Ru adatom at a B step (with a triangular microfacet) of Pd(111)", "series": ["Adatoms at a B step (with a triangular microfacet) of Pd(111), in which the adatom changes", "Ru adatoms at a B step (with a triangular microfacet) of metals' close-packed faces, in which the substrate's metal changes"], "substrate": "The cell has Pd₉₆ and one adatom, in 10.96 × 12.85 Å at 90°, and is 24.9 Å high. It was cut from the fcc crystal (a = 3.875 Å in PBEsol), with close-packed rows along x, and its lowest 48 atoms are held. The slab is the vicinal (3 3 2) face, whose straight steps have no kinks and lie only five or six rows apart. The clean slab was relaxed in each semilocal method, also from one random shake, which found nothing lower by over 0.02 eV. No other reconstruction was tried, whatever the real face does.", "method": {"PBEsol": "Plane-wave PAW in the DFT code, with a cutoff of 420 eV (the middle of a smooth one), 3 × 3 k-points centred on Γ, Gaussian smearing of 0.15 eV extrapolated to zero, and a dipole correction. Spin is collinear, with a free moment. Each site and saddle is converged to 0.03 eV/Å on DFT's own forces, and each saddle's DFT curvature along its path is negative or nearly zero, unless a doubt says otherwise. Forces had an SCF tolerance of 1e-6 eV an atom, which is looser than the default. Each energy had the default, and the program's search for lower electronic states. In a magnetic slab that search keeps the order of the slab's moments.", "r²SCAN+rVV10": "Converged in the same way at its own lattice constant (+0.4%), with a cutoff of 450 eV. Its points began at PBEsol's, and it had no search of its own for other sites or paths.", "RPBE": "Converged in the same way at its own lattice constant (+2.7%), with a cutoff of 420 eV. Its points began at PBEsol's, and it had no search of its own for other sites or paths.", "search": "The learned potential PET-MAD-S v1.6.0 and then PET-OMat-S v1.0.0, corrected to this case's 33 PBEsol points, proposed the structures. From 19 unlike places it found 6 sites and traced 3 paths between sites, and 2 exchanges with one surface atom, of which DFT followed the lowest if it came within about 0.6 eV of the hops. Every energy here is DFT's, but which sites a saddle joins, and the stability of each point in other directions, rest on that corrected potential.", "left_out": "The energies have no zero-point or thermal part, and no spin–orbit coupling. The cell is neutral, and the surface has no defects but those named."}, "known_errors": ["Against 5 measured barriers along steps, r²SCAN+rVV10's median error is 35% (0.27 eV), and against 10 measured Ehrlich–Schwoebel barriers it is 0.15 eV (120% of their mean size), with 0.68 eV the worst. PBEsol's are 39% and 136%, and RPBE's 30% and 98%. Always guessing the median measured value would err by 18% and 0.05 eV (44%), so both miss our marks. It was noticed afterwards that one measured descent probably counts from a trap at the step's brink. Counted so, r²SCAN+rVV10's median error falls to 0.10 eV (85%), which still misses. Real steps have kinks, at which descent can be easier. On flat faces, mostly of metals, r²SCAN+rVV10's barriers have a median error of 26% against 87 measurements, which misses our mark of 20%.", "Against 26 measured adsorption energies of metal atoms, nearly all on metals, r²SCAN+rVV10's median error is 26% (0.53 eV; always guessing the measured median gives 15%), and it binds too strongly in 21. That misses our mark of 10%.", "A harder search from other starts, begun on another potential, was made for 7 random cases of this sort (1 slower one had not ended, and may do worse). It changed none of 27 barriers by over 0.03 eV, and 1 more had a value in only one of the searches. Rearranged structures are only met by chance, and it met one over 0.1 eV below the usual search's lowest in none of those cases.", "In 4 random cases at steps, one more layer with a finer k-mesh and more vacuum changed barriers by a mean of 0.02 eV (4% of their mean size) and at most 0.05 eV, and adsorption energies by a mean of 0.01 eV (1% or less of their mean size) and at most 0.01 eV. It changed one case's Ehrlich–Schwoebel barriers by more, from +0.09 to -0.06 eV by a hop, and from -0.07 to -0.16 by exchange. Wider terraces weren't tried. "], "meanings": "An adsorption energy is from the clean slab and the free atom, and is negative where the atom binds. The terrace's hop runs along the step, between the first and second rows behind the edge's own. A barrier for descending counts from the lowest site at the brink, or from the terrace's if the brink has none. An Ehrlich–Schwoebel barrier is the descent's saddle less that of the terrace's hop. In an exchange the adatom takes the place of an atom of the edge, and pushes it out to the step's foot. Exchange on the terrace and along the foot isn't covered, though on some (100) faces it is the terrace's easier move.", "doubts": ["Some of these results are doubtful; see the notes after them."], "energies_eV": {"barrier for hopping on the terrace": {"PBEsol": 0.082, "r²SCAN+rVV10": 0.103, "RPBE": 0.098}, "barrier for hopping along the step's foot": {"PBEsol": 0.591, "r²SCAN+rVV10": 0.57, "RPBE": 0.48}, "barrier for descending by a hop": {"PBEsol": 0.724, "r²SCAN+rVV10": 0.641, "RPBE": 0.554}, "Ehrlich–Schwoebel barrier, by a hop": {"PBEsol": 0.792, "r²SCAN+rVV10": 0.787, "RPBE": 0.624}, "barrier for descending by exchange": {"PBEsol": 0.0, "r²SCAN+rVV10": 0.006, "RPBE": 0.007}, "Ehrlich–Schwoebel barrier, by exchange": {"PBEsol": 0.067, "r²SCAN+rVV10": 0.151, "RPBE": 0.077}, "energy at the step's foot, from the terrace": {"PBEsol": -1.19, "r²SCAN+rVV10": -1.086, "RPBE": -0.894}, "adsorption energy at the step's foot": {"PBEsol": -5.867, "r²SCAN+rVV10": -5.242, "RPBE": -4.328}, "adsorption energy in the rearranged structure": {"PBEsol": -6.396}}, "agreement_between_methods": ["The barrier for hopping along the step's foot spans 0.111 eV among these 3 methods, or 20% of their mean size.", "The adsorption energy at the step's foot spans 1.539 eV among these 3 methods, or 30% of their mean size.", "Of descent by a hop and descent by exchange, descent by exchange is lower in PBEsol, r²SCAN+rVV10 and RPBE.", "They agree on the sign of each energy that more than one of them gives."], "rates_per_second": {"about": "At 25, 100, 250 and 400 °C, for crossing one copy of that saddle from the site that its barrier counts from, by transition-state theory with no tunnelling or recrossing. Every method takes PBEsol's prefactors, which treat the adatom alone, on a held slab, as a quantum harmonic oscillator. The prefactors haven't been checked against measurements, and an error of 0.1 eV in a barrier changes a rate 49-fold at 25 °C and 5.6-fold at 400 °C.", "hopping on the terrace": {"prefactor": "2.4e12, 2.4e12, 2.4e12, 2.4e12 (from vibrations of 3.1, 3.4 and 5.6 THz at the site, and 4.4 and 5.4 THz across the saddle)", "note": "The barrier is under 3 kT from 100 °C in PBEsol, and from 250 °C in r²SCAN+rVV10 and RPBE. The motion is then no longer by separate hops, and the rate is only a scale.", "PBEsol": "1.0e11, 1.9e11, 3.9e11, 5.9e11", "r²SCAN+rVV10": "4.4e10, 9.9e10, 2.5e11, 4.1e11", "RPBE": "5.4e10, 1.2e11, 2.8e11, 4.5e11", "fastest_over_slowest": "2.3, 1.9, 1.6, 1.4"}, "hopping along the step's foot": {"prefactor": "2.4e12, 2.4e12, 2.4e12, 2.4e12 (from vibrations of 2.9, 4.3 and 4.9 THz at the site, and 4.5 and 5.6 THz across the saddle)", "PBEsol": "2.5e2, 2.5e4, 4.9e6, 9.1e7", "r²SCAN+rVV10": "5.6e2, 4.8e4, 7.8e6, 1.3e8", "RPBE": "1.9e4, 8.0e5, 5.8e7, 6.2e8", "fastest_over_slowest": "75, 32, 12, 6.8"}, "descending by a hop": {"prefactor": "2.3e12, 2.3e12, 2.3e12, 2.3e12 (from vibrations of 3.0, 3.4 and 5.4 THz at the site, and 4.6 and 5.4 THz across the saddle)", "PBEsol": "1.3e0, 3.7e2, 2.4e5, 8.5e6", "r²SCAN+rVV10": "3.3e1, 5.0e3, 1.5e6, 3.6e7", "RPBE": "9.7e2, 7.4e4, 1.0e7, 1.6e8", "fastest_over_slowest": "7.5e2, 2.0e2, 43, 19"}, "descending by exchange": {"prefactor": "2.4e12, 2.4e12, 2.4e12, 2.4e12 (assumed to be that for hopping on the terrace, so these rates may be tenfold off or more)", "note": "The barrier is under 3 kT from 25 °C in PBEsol, r²SCAN+rVV10 and RPBE. The motion is then no longer by separate hops, and the rate is only a scale.", "PBEsol": "2.4e12, 2.4e12, 2.4e12, 2.4e12", "r²SCAN+rVV10": "1.9e12, 2.0e12, 2.1e12, 2.2e12", "RPBE": "1.9e12, 2.0e12, 2.1e12, 2.2e12", "fastest_over_slowest": "1.3, 1.2, 1.2, 1.1"}}, "sites_and_saddles_in_PBEsol": {"terrace site": {"nearest_neighbours_A": "2 Pd at 2.43, 1 Pd at 2.44", "distance_beyond_the_edge's_row_A": -3.9, "height_over_the_edge's_row_A": 1.86, "most_displaced_atom_of_the_slab": "Pd, by 0.12 Å", "adatom's_Bader_charge_e": 0.35, "adatom's_Hirshfeld_moment_muB": 2.73, "cell's_moment_muB": 9.84, "change_in_the_work_function_eV": -0.4, "atoms_around_the_adatom_A": "Ru 0.00 0.00 0.00; Pd -1.48 -0.46 -1.87; Pd 1.48 -0.46 -1.87; Pd 0.00 1.98 -1.43; Pd 0.00 -2.72 -2.23; Pd 2.75 1.88 -1.46; Pd -2.75 1.88 -1.46; Pd 0.00 0.76 -3.91"}, "saddle on the terrace": {"energy_over_the_terrace_site_eV": 0.082, "nearest_neighbours_A": "1 Pd at 2.37, 1 Pd at 2.38, 1 Pd at 2.66, 1 Pd at 2.85", "distance_beyond_the_edge's_row_A": -3.37, "height_over_the_edge's_row_A": 1.79, "most_displaced_atom_of_the_slab": "Pd, by 0.28 Å", "adatom's_Bader_charge_e": 0.34, "adatom's_Hirshfeld_moment_muB": 2.61, "cell's_moment_muB": 7.52, "change_in_the_work_function_eV": -0.37, "adatom's_rough_share_of_the_motion_along_the_path": 0.86, "atoms_around_the_adatom_A": "Ru 0.00 0.00 0.00; Pd 0.93 1.57 -1.52; Pd -0.70 -1.11 -1.99; Pd -1.89 1.29 -1.36; Pd 2.06 -0.92 -1.74; Pd -0.59 3.70 -1.16; Pd -3.38 -0.98 -1.88; Pd 0.76 0.24 -3.92; Pd 0.76 -3.30 -2.28; Pd 3.57 1.38 -1.48"}, "site at the brink": {"energy_over_the_terrace_site_eV": 0.149, "nearest_neighbours_A": "1 Pd at 2.41, 1 Pd at 2.43, 1 Pd at 2.44", "distance_beyond_the_edge's_row_A": -0.74, "height_over_the_edge's_row_A": 1.8, "most_displaced_atom_of_the_slab": "Pd, by 0.16 Å", "adatom's_Bader_charge_e": 0.3, "adatom's_Hirshfeld_moment_muB": 2.55, "cell's_moment_muB": 4.48, "change_in_the_work_function_eV": -0.37, "atoms_around_the_adatom_A": "Ru 0.00 0.00 0.00; Pd 0.00 -1.34 -2.00; Pd 1.46 1.15 -1.57; Pd -1.46 1.15 -1.57; Pd 2.72 -1.24 -1.95; Pd -2.73 -1.24 -1.95"}, "saddle of the descent by a hop": {"energy_over_the_terrace_site_eV": 0.873, "nearest_neighbours_A": "2 Pd at 2.36", "distance_beyond_the_edge's_row_A": 0.93, "height_over_the_edge's_row_A": 1.54, "most_displaced_atom_of_the_slab": "Pd, by 0.18 Å", "adatom's_Bader_charge_e": 0.32, "adatom's_Hirshfeld_moment_muB": 2.86, "cell's_moment_muB": 9.11, "change_in_the_work_function_eV": -0.4, "adatom's_rough_share_of_the_motion_along_the_path": 0.95, "atoms_around_the_adatom_A": "Ru 0.00 0.00 0.00; Pd -1.55 -0.62 -1.66; Pd 1.55 -0.62 -1.66; Pd 0.00 -2.86 -1.97; Pd 0.00 0.70 -3.48; Pd -2.76 -2.95 -2.01; Pd 2.76 -2.95 -2.01; Pd -4.16 -0.63 -1.67; Pd 4.16 -0.63 -1.67"}, "saddle of the descent by exchange": {"energy_over_the_terrace_site_eV": 0.149, "nearest_neighbours_A": "2 Pd at 2.40, 1 Pd at 2.48", "distance_beyond_the_edge's_row_A": -0.79, "height_over_the_edge's_row_A": 1.78, "most_displaced_atom_of_the_slab": "Pd, by 0.26 Å", "adatom's_Bader_charge_e": 0.3, "adatom's_Hirshfeld_moment_muB": 2.54, "cell's_moment_muB": 4.65, "change_in_the_work_function_eV": -0.36, "adatom's_rough_share_of_the_motion_along_the_path": 0.58, "atoms_around_the_adatom_A": "Ru 0.00 0.00 0.00; Pd 0.26 -1.31 -1.99; Pd -1.28 1.30 -1.56; Pd 1.61 1.12 -1.52; Pd -2.46 -1.16 -1.88; Pd 2.97 -1.21 -1.93; Pd -1.14 0.08 -3.98"}, "site at the step's foot": {"energy_over_the_terrace_site_eV": -1.19, "nearest_neighbours_A": "1 Pd at 2.50, 2 Pd at 2.54, 2 Pd at 2.56", "distance_beyond_the_edge's_row_A": 2.3, "height_over_the_edge's_row_A": -0.16, "most_displaced_atom_of_the_slab": "Pd, by 0.19 Å", "adatom's_Bader_charge_e": 0.34, "adatom's_Hirshfeld_moment_muB": 2.33, "cell's_moment_muB": 8.2, "change_in_the_work_function_eV": -0.11, "atoms_around_the_adatom_A": "Ru 0.00 0.00 0.00; Pd 0.00 -1.00 -2.30; Pd -1.39 1.35 -1.64; Pd 1.39 1.35 -1.64; Pd -1.37 -2.16 -0.20; Pd 1.37 -2.16 -0.20; Pd -2.75 -0.92 -2.14; Pd 2.75 -0.92 -2.14; Pd 0.00 3.68 -1.32"}, "saddle along the step's foot": {"energy_over_the_terrace_site_eV": -0.599, "nearest_neighbours_A": "1 Pd at 2.40, 1 Pd at 2.41, 2 Pd at 2.58", "distance_beyond_the_edge's_row_A": 2.16, "height_over_the_edge's_row_A": -0.2, "most_displaced_atom_of_the_slab": "Pd, by 0.29 Å", "adatom's_Bader_charge_e": 0.35, "adatom's_Hirshfeld_moment_muB": 2.45, "cell's_moment_muB": 7.68, "change_in_the_work_function_eV": -0.14, "adatom's_rough_share_of_the_motion_along_the_path": 0.78, "atoms_around_the_adatom_A": "Ru 0.00 0.00 0.00; Pd 0.00 -2.40 -0.01; Pd 0.00 1.64 -1.77; Pd 1.37 -0.82 -2.03; Pd -1.37 -0.82 -2.03; Pd 2.71 -2.16 -0.13; Pd -2.71 -2.16 -0.13; Pd 2.73 1.49 -1.64; Pd -2.73 1.49 -1.64; Pd 0.00 -3.22 -2.55; Pd 0.00 0.30 -4.17"}, "rearranged structure": {"energy_over_the_terrace_site_eV": -1.719, "nearest_neighbours_A": "1 Pd at 2.51, 1 Pd at 2.53, 1 Pd at 2.59, 2 Pd at 2.62, 1 Pd at 2.65, 1 Pd at 2.66, 1 Pd at 2.68", "distance_beyond_the_edge's_row_A": -0.03, "height_over_the_edge's_row_A": -0.16, "most_displaced_atom_of_the_slab": "Pd, by 2.51 Å, with its neighbours 1 Ru at 2.53, 1 Pd at 2.60, 1 Pd at 2.63, 1 Pd at 2.71, 1 Pd at 2.83 Å", "adatom's_Bader_charge_e": 0.32, "adatom's_Hirshfeld_moment_muB": 1.23, "cell's_moment_muB": 3.14, "change_in_the_work_function_eV": -0.07, "atoms_around_the_adatom_A": "Ru 0.00 0.00 0.00; Pd -0.01 -1.07 -2.27; Pd 1.08 2.22 0.56; Pd -1.37 1.37 -1.72; Pd 1.34 -2.25 -0.15; Pd -1.35 -2.25 -0.13; Pd 1.36 1.30 -1.86; Pd -2.65 0.05 0.20; Pd 2.67 0.06 0.20; Pd -2.75 -1.02 -2.23; Pd 2.74 -1.05 -2.24; Pd -0.05 3.69 -1.31"}}, "clean_surface": {"work_function_eV": {"PBEsol": 5.19, "r²SCAN+rVV10": 5.08, "RPBE": 4.87}, "largest_Hirshfeld_moment_of_an_atom_muB": {"PBEsol": 0.0, "r²SCAN+rVV10": 0.47, "RPBE": 0.37}}, "free_atom": {"moment_muB": {"PBEsol": 4.0, "r²SCAN+rVV10": 4.0, "RPBE": 4.0}}, "notes_on_the_results": {"doubts": ["The search met a structure in which the atom has gone beneath the surface, or displaced or reacted with its atoms, and which is 0.53 eV lower in PBEsol. So any barriers are those of a metastable adatom. In PBEsol that structure is the exchange's end.", "For the clean slab, the program warned in PBEsol that it couldn't rule out a lower magnetic state.", "The clean slab is magnetic in r²SCAN+rVV10 (up to 0.47 μB on an atom) and RPBE (up to 0.37 μB on an atom), but not in PBEsol. That magnetism may be an error of the functional, which its values then carry."]}, "run_times": ["r²SCAN+rVV10 relaxation of a bulk metal in the DFT code (1 atoms): 9 s on 8 vCPUs (AMD EPYC).", "r²SCAN+rVV10 relaxation of a clean slab (96 atoms): 2,330 s on 16 vCPUs (Intel Xeon).", "PBEsol relaxation of a bulk metal in the DFT code (1 atoms): 7 s on 8 vCPUs (AMD EPYC).", "PBEsol relaxation of a clean slab, 2 runs (96 atoms): 336 to 835 s each on 16 vCPUs (AMD EPYC, AMD EPYC 9755).", "search for sites and paths on the learned potential PET-MAD-S v1.6.0 (97 atoms): 443 s on 8 vCPUs (AMD EPYC).", "PBEsol single points that steer the search in the DFT code, 7 runs (97 atoms): 16 to 29 s each on one H100.", "search for sites and paths on the learned potential PET-OMat-S v1.0.0, corrected to the DFT points so far, 5 runs (97 atoms): 146 to 186 s each on 8 vCPUs (AMD EPYC, Intel Xeon).", "PBEsol points that settle a minimum, and its search for lower states, in the DFT code, 5 runs (97 atoms): 39 to 49 s each on one H100.", "PBEsol points that settle a saddle, and its search for lower states, in the DFT code, 4 runs (97 atoms): 43 to 59 s each on one H100.", "PBEsol single point of a clean slab, with the search for lower states, in the DFT code (96 atoms): 1,041 s on 16 vCPUs (AMD EPYC).", "PBEsol states of a free atom in the DFT code (1 atoms): 14 s on 8 vCPUs (AMD EPYC).", "PBEsol single points for the adatom's vibrations in the DFT code, 6 runs (97 atoms): 45 to 61 s each on one H100.", "r²SCAN+rVV10 single point of a clean slab, with the search for lower states, in the DFT code (96 atoms): 1,230 s on 16 vCPUs (AMD EPYC 9755).", "r²SCAN+rVV10 states of a free atom in the DFT code (1 atoms): 40 s on 8 vCPUs (AMD EPYC).", "r²SCAN+rVV10 points that settle a minimum, and its search for lower states, in the DFT code, 3 runs (97 atoms): 53 to 58 s each on one H100.", "r²SCAN+rVV10 points that settle a saddle, and its search for lower states, in the DFT code, 4 runs (97 atoms): 71 to 80 s each on one H100.", "RPBE relaxation of a bulk metal in the DFT code (1 atoms): 12 s on 8 vCPUs (AMD EPYC).", "RPBE relaxation of a clean slab, 2 runs (96 atoms): 258 to 980 s each on 16 vCPUs (AMD EPYC 9755).", "RPBE single point of a clean slab, with the search for lower states, in the DFT code (96 atoms): 571 s on 16 vCPUs (AMD EPYC).", "RPBE states of a free atom in the DFT code (1 atoms): 16 s on 8 vCPUs (AMD EPYC).", "RPBE points that settle a minimum, and its search for lower states, in the DFT code, 3 runs (97 atoms): 37 to 53 s each on one H100.", "RPBE points that settle a saddle, and its search for lower states, in the DFT code, 4 runs (97 atoms): 50 to 62 s each on one H100."]}